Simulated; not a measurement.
{"formula": "NaAg2ICl8", "space_group": "P2/m", "property": "band gap", "method": {"name": "HSE06, without phonons or spin–orbit coupling, but for the values that name the coupling", "program": "dft", "known_error": "We have no test on such magnets, and in our tests on 44 magnetic insulators of 3d metals HSE06 missed the measured gap by 0.7 eV on average."}, "notes": ["Whether the gap is direct is judged in the zone of the magnetic cell, which is twice as large as the crystal's primitive cell and folds its bands.", "That is with the moments along c, and is only an estimate, since a magnet's band edges may be other states in the two methods.", "The remaining notes are on the crystal's structure and ground state.", "r²SCAN+rVV10 can choose the wrong magnetic order, or give one to a crystal that really has none."], "caution": "The crystal's structure or ground state is in some doubt; see the notes after the results.", "structure": {"cell": {"a": 6.899, "b": 7.367, "c": 6.59, "beta": 105}, "sites": [["Na", "1a", 0, 0, 0], ["Ag", "2l", 0.5, 0.2523, 0.5], ["I", "1b", 0, 0.5, 0], ["Cl", "2m", 0.2735, 0, 0.54], ["Cl", "2n", 0.28, 0.5, 0.5575], ["Cl", "4o", 0.2699, 0.2622, 0.0412]], "relaxed_in": "r²SCAN+rVV10", "starting_structure": "a calculated one from the Alexandria database"}, "values": {"band_gap_eV": 1.55, "gap_type": "direct", "least_direct_gap_eV": 1.55, "band_gap_with_spin_orbit_eV": 1.55, "sizes_of_the_largest_moments_within_atomic_spheres_μB": {"Ag": 0.41, "Cl": 0.26}}, "ground_state": {"method": "r²SCAN+rVV10", "program": "dft", "energy_above_hull_meV_per_atom": 37, "band_gap_eV": 0.55, "band_gap_with_spin_orbit_eV": 0.54, "magnetic_order": "antiferromagnetic"}, "notes_on_the_results": {"notes": ["Spin–orbit coupling doesn't change the gap in r²SCAN+rVV10 on this structure, and so is taken not to change HSE06's.", "The remaining notes are on the crystal's structure and ground state.", "The crystal's relaxation moved far from the starting structure."]}, "run_times": {"this_property": ["HSE06 single point with band energies (24 atoms, 12 k-points, bands at 5 k-points, spin-polarised): 77 s on 32 vCPUs (Intel Xeon)."]}}